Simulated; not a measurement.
{"reaction": "ZrCl3(NMe2) → ZrCl3 + NMe2", "what": "Loss of NMe2 from trichloro(dimethylamido)zirconium as a radical, in the gas", "ligands": {"NMe2": "dimethylamido"}, "about": "Each species is calculated as one uncharged molecule in vacuum, in its lowest form found, whatever its form in a real solid, liquid or vapour. Molecules are chosen to fill series, and some have never been made.", "series": ["Loss of NMe2 from MCl3(NMe2) as a radical, in the gas", "Loss of X from ZrCl3X as a radical, in the gas", "Loss of NMe2 from Zr(NMe2)Z3 as a radical, in the gas", "Loss of NMe2 from Zr(NMe2)ₙCl₄₋ₙ as a radical, in the gas"], "method": {"program": "The DFT code, in Gaussian basis sets, with all electrons and scalar relativity (X2C).", "structures": "Shapes, conformers and spins were searched with the learned potential OrbMol-v2. The lowest few of each spin were then relaxed in PBE0-D3(BJ), which also gave the harmonic vibrations. That used x2c-TZVPPall on C and H, and the energies' basis on other atoms.", "energies": "Single points on those structures, each with a search for lower electronic states, in x2c-TZVPPall (quadruple zeta from K on) with added diffuse functions, and with no counterpoise correction. Open shells are unrestricted, and so is a singlet where that lowers it. Each species has the spin that is lowest in ωB97M-V, which is the main method. ωB97M(2) is a double hybrid. Its second-order term can fail badly for a partly filled d shell, above all in the first row.", "CCSD(T)": "On restricted Hartree–Fock orbitals, in x2c-TZVPPall, plus MP2's change on going to x2c-QZVPPall with added diffuse functions. Hf to Hg instead have cc-pwCVTZ-PP and cc-pwCVQZ-PP, with core potentials. The valence is correlated, with any shells just under it, and the rest is frozen. It isn't extrapolated to a complete basis.", "thermal_terms": "An ideal gas at 1 bar, of rigid rotors with PBE0-D3(BJ)'s unscaled harmonic vibrations. The entropy of modes under about 100 cm⁻¹ is damped by Grimme's formula. Only one conformer counts, so entropies and free energies of floppy molecules are rough. All the methods share these terms, and the spin–orbit shift.", "charges_and_bond_orders": "Intrinsic charges and spin populations come from the DFT code's own form of intrinsic atomic orbitals, and bond orders are Wiberg–Mayer indices in similar orbitals.", "spin_orbit_coupling": "Its shift is that of self-consistent two-component PBE0, in a triple-zeta basis with spin–orbit core potentials on heavy atoms. A light degenerate radical has its first-order lowering instead, and a free F, Cl or Br atom has its hydride's shift plus that lowering (an atom's from the DFT code's built-in PBE atom)."}, "check_against_measurements": "This reaction counts as unchecked, as the check had too few cases like it. On 30 measured transition metals' bond enthalpies (nearly all to F, Cl or methyl, and none of them to Zr or Hf), ωB97M-V is off by a mean of 18 kJ/mol (4.8%), and passes the marks that were set beforehand.", "check_of_the_search": "Of 139 random reactions that were searched again, with 2.5 times the effort and other random starts, 0 of 263 species and 2 of 32 saddles came out over 4 kJ/mol lower. The largest fall in a barrier was 41 kJ/mol (13%). The reaction enthalpies moved by a mean of 0.1 kJ/mol (0.04%). That leaves out 1 whose repeat hadn't ended.", "products_less_reactants": {"enthalpy_at_298_K_kJ_per_mol": {"ωB97M-V": 372.1, "PBE0-D3(BJ)": 366.2, "r²SCAN-D4": 359.5, "ωB97M(2)": 382.0, "CCSD(T)": 383.4}, "agreement": "The 5 values agree on its sign. They span 24 kJ/mol, or 6% of ωB97M-V's.", "its_parts_kJ_per_mol": {"ωB97M-V electronic energy": 383.4, "spin–orbit shift": -0.1, "PBE0-D3(BJ) zero-point energy": -12.5, "heating to 298 K": 1.3}, "PBE0-D3(BJ)_entropy_at_298_K_J_per_mol_K": 176, "ωB97M-V_Gibbs_energy_at_1_bar_kJ_per_mol": {"298 K": 320, "500 K": 283, "700 K": 248}, "D3(BJ)_dispersion's_part_of_PBE0's_value_kJ_per_mol": 16.4}, "the_broken_bond_in_PBE0-D3(BJ)": {"ligand": "NMe2", "distances_Å": {"Zr–N": 1.973}, "bond_order": 1.14, "relaxed_force_constant_N_per_m": 357, "ligand's_intrinsic_charge_e": -0.16, "ligand's_Bader_charge_e": -0.44, "electronic_energy_to_part_the_unrelaxed_fragments_kJ_per_mol": 399, "their_relaxation_afterwards_kJ_per_mol": {"the rest": -19, "the ligand": -3}}, "ceilings_on_the_rate": {"method": "A rough ceiling, as no path was searched: the equilibrium constant, times the rate at which the two products would rejoin if every collision of hard spheres 5 Å across did so, and at most kT/h. A barrier to rejoining, a change of spin or the need to line up makes the real rate lower, perhaps by powers of ten. It's the forward rate alone, in the high-pressure limit, so a small molecule at a reactor's pressure can be far slower, and a surface far faster. The rates aren't checked against measurements, and an error of 10 kJ/mol changes one 8-fold at 300 °C. The methods share their entropies, whose error can be tenfold too, and isn't in the spread.", "200 °C": {"log10_of_the_rate_per_s": {"ωB97M-V": -22.0, "PBE0-D3(BJ)": -21.3, "r²SCAN-D4": -20.6, "ωB97M(2)": -23.1, "CCSD(T)": -23.2}, "spread_across_methods_in_powers_of_ten": 2.6, "in_ωB97M-V": {"set_by": "the products' parting", "ΔH_kJ_per_mol": 370, "log10_of_the_prefactor_of_exp(−ΔH/RT)_per_s": 18.9}}, "300 °C": {"log10_of_the_rate_per_s": {"ωB97M-V": -14.9, "PBE0-D3(BJ)": -14.3, "r²SCAN-D4": -13.7, "ωB97M(2)": -15.8, "CCSD(T)": -15.9}, "spread_across_methods_in_powers_of_ten": 2.2, "in_ωB97M-V": {"set_by": "the products' parting", "ΔH_kJ_per_mol": 369, "log10_of_the_prefactor_of_exp(−ΔH/RT)_per_s": 18.8}}, "400 °C": {"log10_of_the_rate_per_s": {"ωB97M-V": -9.9, "PBE0-D3(BJ)": -9.4, "r²SCAN-D4": -8.9, "ωB97M(2)": -10.6, "CCSD(T)": -10.7}, "spread_across_methods_in_powers_of_ten": 1.9, "in_ωB97M-V": {"set_by": "the products' parting", "ΔH_kJ_per_mol": 368, "log10_of_the_prefactor_of_exp(−ΔH/RT)_per_s": 18.7}}}, "species": [{"species": "ZrCl3(NMe2)", "name": "trichloro(dimethylamido)zirconium", "formula": "C2H6Cl3NZr", "spin": "singlet", "starts_relaxed": {"by the learned potential": 16, "by DFT, until clearly higher": 2}, "in_PBE0-D3(BJ)": {"bonds_to_the_centre": [{"ligand": "Cl", "count": 2, "distances_Å": {"Zr–Cl": 2.353}, "bond_order": 0.95, "relaxed_force_constant_N_per_m": 220, "ligand's_intrinsic_charge_e": -0.39}, {"ligand": "Cl", "count": 1, "distances_Å": {"Zr–Cl": 2.342}, "bond_order": 1.01, "relaxed_force_constant_N_per_m": 227, "ligand's_intrinsic_charge_e": -0.36}, {"ligand": "NMe2", "count": 1, "distances_Å": {"Zr–N": 1.973}, "bond_order": 1.14, "relaxed_force_constant_N_per_m": 357, "ligand's_intrinsic_charge_e": -0.16}], "angles_degrees": {"Cl–Zr–Cl": [110, 113], "Cl–Zr–N": [107, 108]}, "centre's_charge_e": {"intrinsic": 1.3, "Bader": 2.36}, "dipole_moment_D": 3.64, "highest_filled_level_eV": -7.44, "orbital_gap_eV": 5.45, "zero_point_energy_kJ_per_mol": 223.8, "entropy_at_298_K_J_per_mol_K": 445, "strongest_harmonic_infrared_bands_[cm⁻¹,km/mol]": [[409, 238], [572, 47], [975, 112], [3006, 72], [3063, 75]], "atoms_Å": "Zr 0.000 0.000 0.000; Cl -1.293 0.440 -1.916; Cl -0.412 1.652 1.624; Cl 2.277 -0.260 -0.479; C -0.018 -2.972 1.020; N -0.652 -1.705 0.747; C -2.060 -1.661 1.084; H 1.036 -2.939 0.744; H -0.497 -3.779 0.453; H -0.087 -3.222 2.086; H -2.490 -0.677 0.855; H -2.218 -1.839 2.153; H -2.628 -2.401 0.510"}}, {"species": "ZrCl3", "name": "zirconium trichloride", "formula": "Cl3Zr", "spin": "doublet", "⟨S²⟩_in_ωB97M-V": 0.751, "starts_relaxed": {"by the learned potential": 16, "by DFT, until clearly higher": 5}, "in_PBE0-D3(BJ)": {"bonds_to_the_centre": [{"ligand": "Cl", "count": 3, "distances_Å": {"Zr–Cl": 2.327}, "bond_order": 1.03, "relaxed_force_constant_N_per_m": 235, "ligand's_intrinsic_charge_e": -0.36}], "angles_degrees": {"Cl–Zr–Cl": [120]}, "centre's_charge_e": {"intrinsic": 1.07, "Bader": 1.92}, "centre's_intrinsic_spin_population": 1.05, "dipole_moment_D": 0.0, "highest_filled_level_eV": -6.25, "orbital_gap_eV": 3.61, "zero_point_energy_kJ_per_mol": 8.6, "entropy_at_298_K_J_per_mol_K": 342, "strongest_harmonic_infrared_bands_[cm⁻¹,km/mol]": [[423, 245]], "atoms_Å": "Zr 0.000 0.000 0.000; Cl 0.529 -2.262 0.126; Cl -2.108 0.664 -0.728; Cl 1.581 1.598 0.600"}}, {"species": "NMe2", "name": "dimethylaminyl radical", "formula": "C2H6N", "smiles": "C[N]C", "spin": "doublet", "⟨S²⟩_in_ωB97M-V": 0.754}], "run_times": ["search over shapes, conformers and spins, with the learned potential OrbMol-v2, 3 runs (4 to 13 atoms): 11 to 50 s each on 4 vCPUs (AMD EPYC).", "PBE0-D3(BJ) relaxations and vibrations, in the DFT code (13 atoms): 263 s on 8 vCPUs (AMD EPYC).", "single points in four functionals, with PBE0's charges and bond orders, in the DFT code (13 atoms): 112 s on 8 vCPUs (AMD EPYC).", "PBE0-D3(BJ) relaxations and vibrations, in the DFT code, 2 runs (4 to 9 atoms): 16 to 356 s each on 4 vCPUs (AMD EPYC).", "single points in four functionals, with PBE0's charges and bond orders, in the DFT code, 2 runs (4 to 9 atoms): 31 to 59 s each on 4 vCPUs (AMD EPYC).", "PBE0 single points without and with spin–orbit coupling, in the DFT code, 3 runs (4 to 13 atoms): 23 to 28 s each on 4 vCPUs (AMD EPYC).", "CCSD(T) in a triple-zeta basis, and MP2 in a quadruple-zeta one, in the DFT code (13 atoms): 265 s on 16 vCPUs (AMD EPYC).", "CCSD(T) in a triple-zeta basis, and MP2 in a quadruple-zeta one, in the DFT code, 2 runs (4 to 9 atoms): 28 to 82 s each on 8 vCPUs (AMD EPYC).", "PBE0-D3(BJ) single points of the two unrelaxed fragments, in the DFT code (4 atoms): 16 s on 4 vCPUs (AMD EPYC)."]}